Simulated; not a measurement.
{"formula": "CaCu2SnS4", "space_group": "I-42m", "property": "spin–orbit splittings at the band edges", "method": {"name": "r²SCAN with spin–orbit coupling", "program": "dft", "known_error": "In our tests on 11 semiconductors with no atom heavier than tellurium, r²SCAN's split-off energies were typically 5% under the measured ones (in Carrier and Wei, arXiv:cond-mat/0403409), while its gaps are usually too narrow, and its spin splittings have had only one test against measurement (Sakano et al., arXiv:1205.3005)."}, "notes": ["The bands, and so the gap, were made self-consistent with spin–orbit coupling, with no atom moved.", "Coordinates of k are in the reciprocal axes of the conventional cell.", "The remaining notes are on the crystal's structure and ground state.", "r²SCAN puts Cu's and Ag's filled d levels too high, so such a compound's gap is typically 0.6 to 1.1 eV too narrow, and can close."], "caution": "Some of these results are doubtful; see the notes after them.", "structure": {"cell": {"a": 5.885, "c": 10.251}, "sites": [["Ca", "2a", 0, 0, 0], ["Cu", "4d", 0, 0.5, 0.25], ["Sn", "2b", 0, 0, 0.5], ["S", "8i", 0.2279, 0.2279, 0.3539]], "relaxed_in": "r²SCAN", "starting_structure": "a calculated one from the Alexandria database"}, "values": {"r²SCAN_gap_without_the_coupling_eV": 0.98, "r²SCAN_gap_with_the_coupling_eV": 0.97, "valence_top_at": "near k = (0.04, 0, 0)", "conduction_bottom_at": "Γ", "valence_spin_splitting_meV": 15, "valence_spin_splitting_coefficient_α_eV_Å": 0.18, "conduction_spin_splitting_meV": 0, "conduction_spin_splitting_coefficient_α_eV_Å": "under 0.05"}, "ground_state": {"method": "r²SCAN", "program": "dft", "energy_above_hull_meV_per_atom": 93, "magnetic_order": "none"}, "notes_on_the_results": {"notes": ["r²SCAN's gap with the coupling, 0.97 eV, is well under HSE06's with spin–orbit coupling, 1.85, which can make the spin splittings many times too large.", "Without the coupling, the valence edge at Γ has three levels within 171 meV. With it, the second pair of levels there lies 162 meV lower than the first, and the third 197 meV lower. The closest fit to one threefold level has a split-off energy of 62 meV. That doesn't count as a value, since unrelated levels can fit an energy so far under their spread by chance.", "Without the coupling, the conduction edge isn't a threefold level that lies clear of the other bands, so it gets no split-off energy.", "Spins at the valence edge: the band's two branches lie 15 meV apart. The edge lies 0.045 Å⁻¹ from Γ, where time reversal makes them meet, and 3.2 meV higher than the band there. Near Γ they part by 2αk, with a linear coefficient α of 0.18 eV Å across [0 0 1] and next to nothing along it. The spins turn the opposite way to k as k goes round the point, in Dresselhaus's pattern. Their component along any one axis makes up at most 50% of their squared length, with each direction of k weighted by its splitting squared. Rashba's pattern makes up 0% of the spins' squared length, with the same weights.", "Spins at the conduction edge: the band's two branches lie within 1 meV of each other. Near Γ they have no splitting that is linear in k, or one with a coefficient under 0.05 eV Å."]}, "run_times": {"this_property": ["r²SCAN+SOC single point with band energies (8 atoms, 5×5×5 k-mesh, with a search for the band edges over many further k-points): 17 s on 16 vCPUs (AMD EPYC)."]}}